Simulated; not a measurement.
{"formula": "Ce3TiSb5", "space_group": "P6_3/mcm", "property": "surface energy and work function", "of": {"face": "(1 0 -1 1)", "terminations": ["TiSb2, with Ce at 0.66 Å beneath it as cut", "Ce, with Sb at 0.17 Å beneath it as cut"]}, "method": {"name": "r²SCAN+rVV10 on a slab", "program": "dft", "known_error": "In our r²SCAN tests on four faces of Fe and Ni, work functions were 0.25 to 1.0 eV too low, and Fe's mean surface energy matched measurement; other magnets' are untested."}, "notes": ["The slab was started in the crystal's magnetic order, and no other was tried at the face.", "Its f electrons can settle in other orbitals than the crystal's, which isn't checked directly. In our tests that moved a metal's surface energy by about 0.1 J/m², and made an oxide's far too high.", "The surface stress is rough: in our test on one face of a metal, it went from 0.8 to 1.9 N/m with the mesh and the thickness.", "The moments are sizes, for each element's outermost atoms, however deep those lie. Each is within a sphere whose radius is about 0.4 of its atom's shortest bond, so a change in that bond at the face changes the value by that alone.", "The slab's two sides differ, so its energy and stress are their means, and any pair of numbers is in the order of the terminations.", "The slab is bare and stoichiometric. A learned potential (PET-OMat) chose its cut and starting positions, from which r²SCAN+rVV10 relaxed it, with its middle held. A reconstruction may have been missed, and no other thickness was tried.", "The values leave out spin–orbit coupling.", "The remaining notes are on the crystal's structure and ground state.", "r²SCAN leaves the 4f electron of trivalent Ce at the Fermi level, which can make an insulator a metal. A partly filled 4f shell has several states in r²SCAN, and a calculation can end in one that is up to 0.1 eV per atom above the lowest.", "r²SCAN+rVV10 can give a metal moments that are too large, or that the real one lacks, and can choose the wrong order."], "caution": "Some of these results are doubtful; see the notes after them.", "values": {"mean_surface_energy_J_per_m2": 1.05, "work_function_eV": [4.36, 3.62], "mean_tensile_surface_stress_averaged_over_directions_N_per_m": 1.2, "outer_atoms_move_out_from_slab_middle_A": [{"Sb": 0.04, "Ti": -0.3}, {"Ce": -0.22}], "moment_within_spheres_of_topmost_atoms_μB": [{"Ce": 1.01}, {"Ce": 1.08}], "their_moment_within_spheres_in_the_crystal_μB": [{"Ce": 0.96}, {"Ce": 0.96}]}, "structure": {"cell": {"a": 9.429, "c": 6.217}, "sites": [["Ce", "6g", 0.3833, 0, 0.25], ["Ti", "2b", 0, 0, 0], ["Sb", "4d", "1/3", "2/3", 0], ["Sb", "6g", 0.7479, 0, 0.25]], "relaxed_in": "r²SCAN+rVV10", "starting_structure": "a measured one from the Crystallography Open Database", "slab": {"atoms": 54, "thickness_A": 14.8, "surface_cell": {"a": 9.43, "b": 11.29, "gamma": 65.3}}}, "ground_state": {"method": "r²SCAN+rVV10", "program": "dft", "energy_above_hull_meV_per_atom": 0, "magnetic_order": "ferromagnetic", "kind_of_order_is_decided_in_this_method": false}, "notes_on_the_results": {"notes": ["Those differ slightly, which adds to the error of any difference between the runs, and can by itself fail a check.", "The cut breaks 17.6 Ce–Sb (3.18 to 3.44 Å), 3.1 Ce–Ce (3.81 Å), 3.1 Ti–Sb (2.84 Å), 2.1 Sb–Sb (3.11 Å) and 1.0 Ti–Ti (3.11 Å) bonds per nm², for the two new faces together.", "Another cut of this face gives 1.07 J/m², as the mean of its two sides.", "The remaining notes are on the crystal's structure and ground state.", "The magnetic order is undecided, since the lowest states are too close to rank with confidence."]}, "run_times": {"this_property": ["The learned potential PET-OMat, first guess at the structure, which DFT may not use (18 atoms): 6 s on 4 vCPUs (AMD EPYC).", "The learned potential PET-OMat, screening and relaxations of candidate slabs, 3 runs (at most 96 atoms): from 22 s (1 face) to 90 s (11 faces) on 16 vCPUs (Intel Xeon), summing to 2.7 min.", "r²SCAN+rVV10 relaxation in a fixed cell (36 atoms, 24 k-points, spin-polarised, cell with vacuum, 4 steps): 29 min on 16 vCPUs (Intel Xeon).", "r²SCAN+rVV10 relaxation in a fixed cell (36 atoms, 16 k-points, spin-polarised, cell with vacuum, 6 steps): 2.7 h on 32 vCPUs (Intel Xeon).", "r²SCAN+rVV10 single point, 3 runs (spin-polarised): from 4.8 min (18 atoms, 396 k-points) to 38 min (36 atoms, 54 k-points, cell with vacuum) on 16 vCPUs (Intel Xeon), summing to 56 min.", "r²SCAN+rVV10 single point (36 atoms, 36 k-points, spin-polarised, cell with vacuum): 75 min on 32 vCPUs (Intel Xeon).", "r²SCAN+rVV10 relaxation in a fixed cell, with its SCF unconverged (36 atoms, 16 k-points, spin-polarised, cell with vacuum): 24 min on 16 vCPUs (Intel Xeon).", "r²SCAN+rVV10 relaxation in a fixed cell, with its SCF unconverged, 2 runs (72 atoms, 12 k-points, spin-polarised, cell with vacuum): 68 min to 1.8 h each on 32 vCPUs (Intel Xeon).", "r²SCAN+rVV10 single point, with its SCF unconverged (36 atoms, 36 k-points, spin-polarised, cell with vacuum): 71 min on 16 vCPUs (Intel Xeon).", "r²SCAN+rVV10 relaxation in a fixed cell, out of memory (72 atoms, 12 k-points, spin-polarised, cell with vacuum): 4 s on 32 vCPUs (Intel Xeon).", "r²SCAN+rVV10 relaxation in a fixed cell, 2 runs (54 atoms, 16 k-points, spin-polarised, cell with vacuum): 34 min (7 steps) and 1.8 h (15 steps) on 16 vCPUs (Intel Xeon).", "r²SCAN+rVV10 single point, 3 runs (spin-polarised): from 6.0 min (18 atoms, 420 k-points) to 38 min (54 atoms, 30 k-points, cell with vacuum) on 16 vCPUs (Intel Xeon), summing to 82 min.", "Together these used 329 vCPU-hours.", "These runs were for 5 cuts of its faces together."]}}